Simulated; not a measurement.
{"formula": "Y2AlSn", "space_group": "P2_1/m", "property": "optical response and colour of a metal", "method": {"name": "r²SCAN", "program": "dft", "known_error": "In our tests on 21 metals, its reflectance near 633 nm missed the measured one by 4 percentage points in the median, but by 19 to 28 in copper, TiN and AuAl₂, and in an earlier test by 38 in VN."}, "notes": ["The spectrum is that of independent particles, without local fields or spin–orbit coupling. The free electrons' damping isn't calculated, but taken as 0.1 eV. The transitions between bands are smeared by 0.1 eV, and their lifetimes, which would smooth peaks and dips, are left out.", "A reflectance is a flat surface's at normal incidence, and the colour is that of its mirror reflection in daylight. They and ε are means over polarisations. The film is free-standing and has that mean ε, and the sunlight is AM1.5G. The sphere is far smaller than the wavelength, and a value for a range is a mean over photon energy. The dip is the lowest clear local minimum from 390 to 750 nm, and its place is only rough.", "The lowest plasmon is taken as the first energy at which ε₁ rises through zero with an ε₂ under 2, or under 5 if that zero is sharp. The strongest peak of energy loss can lie far higher. Over 8 eV ε₁ often grazes zero, so the plasmon can be many eV wide, and another zero could have counted. Its energy hasn't been tested against measurement."], "structure": {"cell": {"a": 6.037, "b": 4.18, "c": 8.774, "beta": 107.6}, "sites": [["Y", "2e", 0.2008, 0.25, 0.428], ["Y", "2e", 0.7149, 0.25, 0.9333], ["Al", "2e", 0.1286, 0.25, 0.7903], ["Sn", "2e", 0.6275, 0.25, 0.2901]], "relaxed_in": "r²SCAN", "starting_structure": "a calculated one from the Alexandria database"}, "values": {"unscreened_plasma_energy_of_free_electrons_eV": 3.06, "least_unscreened_plasma_energy_over_polarisations_eV": 1.78, "polarisation_of_plasmon_and_onset": "in the direction in which the crystal conducts best", "lowest_plasmon_eV": 13.55, "interband_onset_eV": null, "reflectance_percent": {"450 nm": 40, "550 nm": 43, "633 nm": 42, "650 nm": 42}, "permittivity_at_633_nm": {"ε1": 5.8, "ε2": 13}, "dip_in_reflectance": {"wavelength_nm": 440, "reflectance_percent": 39}, "interband_ε2": {"0.5 eV": 31, "0.75 eV": 24, "1 eV": 19, "1.25 eV": 14, "1.5 eV": 13, "2 eV": 13, "3 eV": 12, "5 eV": 11}, "colour_CIELAB": {"L*": 71, "a*": -2, "b*": 2, "C*": 3}, "sunlight_absorbed_by_an_opaque_piece_percent": 53, "daylight_through_a_10_nm_film_percent": 32, "width_of_hyperbolic_range_eV": 0.0, "absorption_of_a_small_sphere_in_water_um2_per_um3": {"400 to 700 nm": 15, "700 to 1350 nm": 7.9}, "mean_interband_ε2_from_800_to_2500_nm": 19}, "ground_state": {"method": "r²SCAN", "program": "dft", "energy_above_hull_meV_per_atom": 58, "magnetic_order": "none"}, "notes_on_the_results": {"notes": ["The free electrons' plasma energy is 3.06 eV (4.3 along b, 2.5 at 13° from a and 1.8 at 30° from c). The plasmon is given for light polarised in the direction in which the crystal conducts best. That polarisation's ε₁ first rises through zero at 1.08 eV, but with an ε₂ of 14 that is too damped to count as a plasmon. The lowest zero that is sharp, or has little loss, is the plasmon at 13.55 eV.", "For light polarised in the direction in which the crystal conducts best, the ε₂ of the transitions between bands is already over 1 at 0.3 eV, the lowest energy that is looked at, so no onset is given. A clear window, in which it stays under 1 just above the plasmon, is looked for only where the plasmon lies under 5 eV.", "At 633 nm, depending on the polarisation, the reflectance runs from 41 to 44%, a contrast of 3 points.", "The absorption of a small sphere of it in water has no strong, clear peak between 0.5 and 5 eV, but rises to 45 μm² per μm³ by 5 eV. The sphere's plasmon needs ε₁ near −3.5 and a small ε₂.", "From 3.62 eV to 5.20 eV, ε₁ is negative for one polarisation and positive for another, and that is the widest of several such stretches. But to count as hyperbolic it has to be larger in size than ε₂ in both, and no such range is 0.05 eV wide. Within that stretch it comes nearest at 4.94 eV, where ε is −1.2 + 10i along b and 1.2 + 11i along a."]}, "run_times": {"this_property": ["r²SCAN single point with independent-particle optics (8 atoms, 280 k-points, 140-point k-mesh for the optics, 121 bands, k·p interpolation between the k-points): 1.9 min on 4 vCPUs (Intel Xeon)."]}}